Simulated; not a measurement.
{"formula": "ZnIn2S4", "space_group": "R3m", "property": "band gap under pressure", "method": {"name": "r²SCAN+rVV10, from cells of slightly less and more volume with the shape and atoms relaxed, at 0 K", "program": "dft", "known_error": "In our tests of r²SCAN on nine mostly stiff crystals without moments, the gap's dE/d ln V was on average 1.0 eV from the measured one and its dE/dP 7 meV per GPa, though a soft crystal's error per GPa can be many times that."}, "notes": ["Its molecules, chains or layers are only weakly bound to one another, so the modulus, and any slope per GPa, is rough.", "The remaining notes are on the crystal's structure and ground state.", "A real form can lie above another if it is made at high pressure or temperature. DFT can also misrank two forms, as r²SCAN puts rutile above anatase, and hcp Co above bcc."], "caution": "The crystal's structure or ground state is in some doubt; see the notes after the results.", "structure": {"cell": {"a": 3.875, "c": 73.333}, "sites": [["Zn", "3a", 0, 0, 0], ["Zn", "3a", 0, 0, 0.1668], ["In", "3a", 0, 0, 0.2814], ["In", "3a", 0, 0, 0.448], ["In", "3a", 0, 0, 0.5606], ["In", "3a", 0, 0, 0.7272], ["S", "3a", 0, 0, 0.0461], ["S", "3a", 0, 0, 0.1317], ["S", "3a", 0, 0, 0.2129], ["S", "3a", 0, 0, 0.5071], ["S", "3a", 0, 0, 0.5939], ["S", "3a", 0, 0, 0.6737], ["S", "3a", 0, 0, 0.7605], ["S", "3a", 0, 0, 0.9652]], "relaxed_in": "r²SCAN+rVV10", "starting_structure": "a measured one from the Crystallography Open Database"}, "values": {"gap_slope_with_pressure_meV_per_GPa": 73.8, "gap_slope_with_log_volume_eV": -3.67, "least_direct_gap_slope_with_log_volume_eV": -3.67, "hydrostatic_bulk_modulus_GPa": 49.6}, "ground_state": {"method": "r²SCAN+rVV10", "program": "dft", "energy_above_hull_meV_per_atom": 78, "band_gap_eV": 0.55, "magnetic_order": "none"}, "notes_on_the_results": {"notes": ["With 2% less and more volume (steps of 0.02 in ln V), and the shape and atoms relaxed, the pressure changes by +1.09 and −0.89 GPa, which is a bulk modulus of 49.6 GPa. Each 1% of volume changes a by 0.20% and c by 0.60%.", "The r²SCAN+rVV10 gap changes by +79 meV when squeezed and by −67 meV when stretched, so dE/d ln V is −3.67 eV and dE/dP is 73.8 meV per GPa.", "The gap stays direct, so the least direct gap has nearly the same slope.", "The remaining notes are on the crystal's structure and ground state.", "The crystal's relaxation moved far from the starting structure.", "The crystal lies 78 meV per atom above another structure of this formula, one from the Materials Project in space group Fd-3m.", "At its size, the gap in r²SCAN+rVV10 is typically 20 to 40% too narrow, by our tests, and can be under half the real one."]}, "run_times": {"this_property": ["r²SCAN+rVV10 relaxation in a fixed cell, 5 runs (14 atoms, 169 k-points): from 9 s (1 step) to 23 s (6 steps) on 16 vCPUs (AMD EPYC), summing to 76 s.", "r²SCAN+rVV10 single point with band energies, 3 runs (14 atoms, 64 k-points, bands at 15 k-points): 15 to 17 s each on 4 vCPUs (AMD EPYC), summing to 48 s.", "Together these used 23 vCPU-minutes."]}}